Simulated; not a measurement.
{"formula": "SrCaMg2F8", "space_group": "I-4", "property": "point defect", "of": {"defect": "Li on Mg's site", "site_is_one_of": [["Mg", "2b", 0, 0, 0.5], ["Mg", "2d", 0, 0.5, 0.75]]}, "method": {"name": "r²SCAN supercell at one k-point, searched from several starting structures in PBEsol, corrected for its size, and set against HSE06's band edges", "program": "VASP 6.6.1, with our DFT code for the band edges and the permittivity, and pydefect 0.10.1 for the correction", "known_error": "Twenty-four acceptors' levels were 0.26 eV from measured ones on average, and mostly too deep; formation energies were 0.5 eV off for Schottky and Frenkel pairs, nearly all in halides, and a like calculation of neutral oxygen vacancies was 0.8 eV off."}, "notes": ["Charges from +1 to −1 were calculated, in a supercell of 60 atoms whose images lie 10.1 Å apart. There, at one mean-value k-point, away from Γ, VASP relaxed ten defect structures with PBEsol, and then, with r²SCAN, the best at each charge that the defect held. A relaxation stops, often at its first step in the second functional, once it is predicted to gain under 4 meV more in the first or 8 meV in the second, and that gain is counted. One that runs out of steps may have up to 50 meV left. The size correction (after Kumagai and Oba) uses a static permittivity of 10.6 to 13.9 by axis.", "Each charge's spin was chosen at a k-point that splits degenerate levels, and in PBEsol unless another came close there, so a higher one may be the true one. Only the nearest neighbours are listed, so longer bonds may be left out.", "The remaining notes are on the crystal's structure and ground state.", "The gap of a halide in r²SCAN is typically 25 to 35% too narrow, by our tests."], "caution": "Some of these results are doubtful; see the notes after them.", "values": {"stable_charges": null, "transition_levels": null, "formation_energy_with_fermi_level_at_valence_band_top_eV": null, "formation_energy_with_fermi_level_in_mid_gap_eV": null}, "structure": {"cell": {"a": 5.33, "c": 11.206}, "sites": [["Sr", "2a", 0, 0, 0], ["Ca", "2c", 0, 0.5, 0.25], ["Mg", "2b", 0, 0, 0.5], ["Mg", "2d", 0, 0.5, 0.75], ["F", "8g", 0.165, 0.252, 0.4089], ["F", "8g", 0.1827, 0.749, 0.8346]], "relaxed_in": "r²SCAN", "starting_structure": "a calculated one from the Alexandria database"}, "ground_state": {"method": "r²SCAN", "program": "our DFT code", "energy_above_hull_meV_per_atom": 67, "magnetic_order": "none"}, "notes_on_the_results": {"notes": ["The band edges are HSE06's, by our DFT code, 9.2 eV apart. Aligned by the mean electrostatic potential, HSE06's valence-band top lies 1.07 eV below r²SCAN's, and its conduction-band bottom 0.33 eV above r²SCAN's, whose gap is 7.75 eV with the supercell's settings. Unless it is said below, a deep level stays put while those edges move, so its depth changes by that edge's shift.", "The defect's levels aren't settled, since at a charge of +1 and −1 the whole cell rearranged. Started from the same rearrangement, the perfect supercell gains nothing that matters in PBEsol, so the rearrangement is the defect's own, and reaches too far for this cell.", "The study goes on without counting those runs of the defect, so none of the numbers below is settled. As the Fermi level rises through the gap, the defect's charge goes from +1 to 0, then −1. (+1/0) lies 1.10 eV above the valence-band top and 8.05 eV below the conduction-band bottom. (0/−1) lies 1.49 eV above the valence-band top and 7.66 eV below the conduction-band bottom. But one of the defect's orbitals is on the border between those that move with their band edge and those that don't, which leaves its donor level (between 8.05 and 9.15 eV below the conduction-band bottom) unsettled.", "At a charge of −1, it has 4 F at 1.92 to 1.95 Å, where Mg had 4 F at 1.90 Å. At a charge of 0, with one unpaired electron and 52% of the atoms' spin on four F, it has 4 F at 1.93 Å, where Mg had 4 F at 1.90 Å. At a charge of +1, with two unpaired electrons and 64% of the atoms' spin on eight F, it has 4 F at 1.91 Å, where Mg had 4 F at 1.90 Å.", "Formation energy, not settled: −1.21 eV with the Fermi level in mid-gap (0.77 eV at the valence-band top and −5.79 eV at the conduction-band bottom), under the conditions of growth that favour the defect most, with chemical potentials, counted from the elements at 0 K, of −5.25 eV for Li and −9.33 eV for Mg, in equilibrium with F₂ gas at 1000 K and 1 bar, solid MgF₂ from the Materials Project and solid LiF from the Materials Project. Where the energy is below zero, the defect would form until it had moved the Fermi level. These energies put the crystal 67 meV per atom above its competing phases of other formulas, so it is taken as level with them, which narrows the chemical potentials' range or fixes them.", "At a charge of 0 the defect can capture an electron from the conduction-band bottom, which frees 7.66 eV. Its luminescence isn't settled, since its levels aren't, so these numbers are only for information. The atoms then move, by 1.0 amu^½ Å in mass-weighted distance, and give 0.84 eV to phonons, so the emission peaks at 6.82 eV. Of that relaxation, 0.72 eV is the correction for the cell's size, mostly for the ions' polarisation beyond it. The motion and its forces are only those within the cell. By the forces that set off that motion, the phonons' mean energy is 45 meV, and so the Huang–Rhys factor is 19. That makes the band 0.46 eV wide at half its height in the cold, and 0.55 eV at 300 K. The two states' parabolas cross 13.8 eV up, which is the classical barrier to capture without light. Any error in HSE06's gap passes into these energies.", "At a charge of +1 and −1 at least one starting structure didn't settle, or rearranged the whole cell, and is left out. It didn't settle on every site, so a lower one may have been missed. Not every starting structure settled in the search for a distortion that traps a hole at a charge of −1, so a lower state at a charge of 0 may have been missed.", "These further numbers aren't settled. States at a charge of +1 and −1 aren't counted, since the whole cell rearranged. If they are counted, then by r²SCAN's own states, at +1, 0 and −1, (0/−1) lies 1.17 eV above the valence-band top, and the uncounted state at a charge of +1 misses being stable by 1.94 eV. A carrier in a wide orbital is counted from its band edge there, and moves with it from r²SCAN to HSE06. The energy of so spread a hole depends on the cell. At its one k-point, the perfect crystal's highest filled level lies 0.01 eV below the valence-band top. The formation energy in mid-gap is then −1.53 eV, under the conditions of growth that favour the defect most."]}, "run_times": {"this_property": ["Our DFT code, r²SCAN single point (12 atoms, 75 k-points): 9 s on 4 vCPUs (Intel Xeon).", "Our DFT code, HSE06 single point with band energies (12 atoms, 32 k-points, bands at 1 k-point): 19 s on 16 vCPUs (AMD EPYC).", "Our DFT code, r²SCAN single point with band energies (12 atoms, 128 k-points, bands at 4 k-points): 15 s on 4 vCPUs (Intel Xeon).", "Our DFT code, r²SCAN DFPT Γ-point phonons, permittivity and Born charges with their ground state (12 atoms, 75 k-points, further k-points of its own for the field's response): 37 s on 16 vCPUs (Intel Xeon).", "pydefect, finite-size charge corrections, 16 runs: 1 to 4 s each on 4 vCPUs (AMD EPYC), summing to 39 s.", "Its runs, timed or not, include those on the perfect crystal, and any on an element, but not those behind its hull of competing phases."]}}